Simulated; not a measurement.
{"what": "The passage of one Cu atom through graphene with no defect, at 4% biaxial tension.", "series": ["Metals through graphene with no defect, at 4% biaxial tension (the metal changes)", "Cu through graphene with no defect, under biaxial tension (the strain changes)"], "method": "Plane-wave PAW DFT in our DFT code, with a smooth cutoff about 450 eV, Gaussian smearing of 0.05 eV, a dipole correction and a search for lower electronic states at each minimum and top. Structures, and every value that names no other method, are from r²SCAN+rVV10 on a shifted 2×2 k-mesh, at its own lattice constant. The values of HSE06+rVV10, rev-vdW-DF2, RPBE are single points at those structures, and not their own minima or saddles. HSE06's rVV10 has our DFT code's own fitted damping. RPBE has no dispersion. Each value under energies includes the change that r²SCAN+rVV10 gave on a shifted 4×4 k-mesh. The periodic cell is neutral, with one guest, and the sheet free-standing, with no substrate, metal film or field. Energies are static, with no zero-point or thermal terms, and with collinear spin and no spin–orbit coupling.", "search": "The learned potential PET-MAD-S 1.6 proposed the structures: it dropped the atom on up to ten spots of each face (or of one, where they're alike) and put it at 16 random places in the sheet, all within 2.3 Å of the cell's middle, and relaxed 8 ways through, of which 2 had their minima relaxed in DFT. The minima and tops given here were then relaxed in r²SCAN+rVV10, with every atom free and the cell fixed, the tops by a climbing elastic band. The atom was also dropped on any of the usual sites that those lacked in r²SCAN+rVV10 itself. The path is the lowest over all those hops, which may be joined through copies by symmetry. Hops that looked far lower than the highest weren't climbed. No path was tried on which the atom stays behind in place of one of the sheet's, so a lower route may exist. The landings and the path were chosen on the coarser k-mesh. In choosing the deepest minimum, one more within 0.15 eV of the lowest was also compared on the finer one.", "lab_check": "The barriers are unchecked, as we found no measured one for a metal's passage through a known opening. Against related measurements, mostly on supported sheets or bulk crystals, r²SCAN+rVV10 missed two of our marks. Taking a top under the free atom's energy plus 0.3 eV as passable, it gave 4 of 5 reported outcomes (3 of them inferred with DFT's help), but not the only one that was blocked, Au at bilayer silica. For K on graphene it gave a binding 46% (0.46 eV) stronger, and a height just over 7% lower, than those on graphite, against marks of 25% and 7%. It met our marks on 6 bond lengths in graphene's holes (1.2% off on average; 4 are EXAFS fits of N-doped carbon powders) and on adatoms' sites and magnetism (5 of 6 right, but not Co's site).", "known_errors": "The search can miss a lower path or minimum. A second one, with other random starts and twice the effort, moved 5 of 58 random cases' barriers by over 0.1 eV: one down by 0.4 eV (53%), and four up by 8 to 14%. Another learned potential led DFT to a barrier over 0.1 eV lower in 2 of 27 (by 4 to 5%), and to such a deeper minimum in 1 of 28 (by 7% of its binding). Cells about twice as large moved 10 barriers by 0.05 eV on average (1.5% of their mean, but 45% of the smallest), and their binding energies by up to 7%, though the cases that depend most on the k-mesh weren't among them. In 4 cases VASP, on the same structures, differed by up to 0.02 eV in the barrier (at most 8%) and up to 0.13 eV in the binding energy (29% of that one).", "definitions": "A minimum counts if the guest has pulled none of the sheet's atoms from its place, or else only where no other was found. A landing is the lowest such one that an atom dropped from that side relaxed into, which can lie within the sheet, or at which the proposed paths stopped at over 0.5 Å from the middle on that side, if the way from there has the same top. A barrier is the path's top over that landing, so it leaves out the energy to get away again afterwards. The binding energy is the free atom's and the empty sheet's, less that of the deepest minimum that counts, which needn't lie on the path. A height is over the sheet's middle plane, as that lies about the atom. The solid metal is fcc Cu.", "empty_sheet": {"cell": "C72", "unstrained_lattice_constant_A": 2.455, "faces_are_alike": true, "widest_straight_channel_radius_to_the_nuclei_A": 1.47, "buckling_A": 0.0, "cell_moment_muB": {"r²SCAN+rVV10": 0.0, "HSE06+rVV10": 0.0, "rev-vdW-DF2": 0.0, "RPBE": 0.0}, "work_function_of_the_upper_face_eV": 4.6}, "free_atom_moment_muB": {"r²SCAN+rVV10": 1.0, "HSE06+rVV10": 1.0, "rev-vdW-DF2": 1.0, "RPBE": 1.0}, "energies": {"barrier_from_above_eV": {"r²SCAN+rVV10": 6.72, "HSE06+rVV10": 7.22, "rev-vdW-DF2": 7.01, "RPBE": 7.36}, "binding_energy_eV": {"r²SCAN+rVV10": 0.78, "HSE06+rVV10": 0.38, "rev-vdW-DF2": 0.53, "RPBE": 0.04}, "top_over_the_free_atom_eV": {"r²SCAN+rVV10": 5.95, "HSE06+rVV10": 6.84, "rev-vdW-DF2": 6.49, "RPBE": 7.32}, "deepest_minimum_over_the_solid_metal_eV": {"r²SCAN+rVV10": 3.36}, "top_over_the_solid_metal_eV": {"r²SCAN+rVV10": 10.08}}, "agreement": {"barrier_from_above": "The 4 functionals span 0.64 eV (10% of r²SCAN+rVV10's value), and agree on the sign.", "binding_energy": "The 4 functionals span 0.74 eV (95% of r²SCAN+rVV10's value), and agree on the sign.", "top_over_the_free_atom": "The 4 functionals span 1.37 eV (23% of r²SCAN+rVV10's value), and agree on the sign."}, "rates": {"about": "log₁₀ of the passages a second of an atom at the upper landing, by Arrhenius's law with an assumed, and not calculated, attempt frequency of 10¹³ per second. It leaves out getting away on the far side, and the atom's leaving by easier ways.", "at_100_C": {"r²SCAN+rVV10": -77.8, "HSE06+rVV10": -84.5, "rev-vdW-DF2": -81.7, "RPBE": -86.4, "spread_in_decades": 8.6}, "at_400_C": {"r²SCAN+rVV10": -37.3, "HSE06+rVV10": -41.1, "rev-vdW-DF2": -39.5, "RPBE": -42.1, "spread_in_decades": 4.8}}, "landing_from_above": {"height_A": 2.01, "nearest_neighbours_A": {"C": [2.11, 2.12]}, "guest_hirshfeld_moment_muB": 0.72, "guest_bader_charge_e": 0.17, "largest_move_of_a_sheet_atom_A": 0.06, "cell_moment_muB": {"r²SCAN+rVV10": 1.0, "HSE06+rVV10": 0.99, "rev-vdW-DF2": 0.97, "RPBE": 0.97}, "work_function_of_the_upper_face_eV": 4.39}, "top_of_the_path": {"height_A": 0.12, "nearest_neighbours_A": {"C": [1.81, 1.81, 1.81, 1.81, 2.17, 2.17]}, "guest_hirshfeld_moment_muB": 0.3, "guest_bader_charge_e": 0.74, "sheet_bonds_opened": ["C–C from 1.47 to 2.70 Å", "C–C from 1.47 to 2.70 Å"], "largest_move_of_a_sheet_atom_A": 1.18, "cell_moment_muB": {"r²SCAN+rVV10": 1.0, "HSE06+rVV10": 1.0, "rev-vdW-DF2": 1.0, "RPBE": 1.0}, "work_function_of_the_upper_face_eV": 4.69, "energy_of_bending_the_sheet_alone_eV": 10.1}, "path": {"about": "From above to below, in r²SCAN+rVV10, without the finer mesh. Energies count from the landing from above, and the images' include the smearing's entropy.", "steps": [{"minimum_eV": 0.0, "height_A": 2.01, "nearest_neighbours_A": {"C": [2.11, 2.12]}}, {"hop": "climbed", "top_eV": 6.72, "images_height_A": [2.01, 1.97, 1.53, 0.98, 0.12, -0.89, -1.45, -1.85, -2.01], "images_eV": [0.0, 0.04, 1.29, 5.74, 6.72, 6.2, 1.36, 0.18, 0.0], "images_cell_moment_muB": [1.0, 1.0, 0.9, 1.0, 1.0, 1.0, 0.0, 0.9, 1.0]}, {"minimum_eV": 0.0, "height_A": -2.01, "nearest_neighbours_A": {"C": [2.11, 2.12]}}], "higher_paths_tops_eV": [6.98]}, "structures": {"about": "Cartesian positions in Å, from r²SCAN+rVV10, of the guest and of 24 of the sheet's atoms about its way.", "cell": [[15.318, 0.0, 0.0], [-7.659, 13.265, 0.0], [0.0, 0.0, 14.0]], "empty": ["C 0.00 1.47 0.00", "C 1.28 0.74 0.00", "C -1.28 3.68 0.00", "C 0.00 2.95 0.00", "C 2.55 -2.95 0.00", "C 1.28 -0.74 0.00", "C 2.55 -1.47 0.00", "C 2.55 1.47 0.00", "C 3.83 0.74 0.00", "C 1.28 3.68 0.00", "C 2.55 2.95 0.00", "C 3.83 -0.74 0.00", "C -3.83 0.74 0.00", "C -2.55 -2.95 0.00", "C -1.28 -3.68 0.00", "C -3.83 -0.74 0.00", "C -2.55 -1.47 0.00", "C -2.55 1.47 0.00", "C -1.28 0.74 0.00", "C -2.55 2.95 0.00", "C 0.00 -2.95 0.00", "C 1.28 -3.68 0.00", "C -1.28 -0.74 0.00", "C 0.00 -1.47 0.00"], "landing_from_above": ["Cu -0.65 -1.09 2.03", "C 0.00 1.48 0.00", "C 1.28 0.74 0.00", "C -1.28 3.69 0.00", "C 0.00 2.95 0.00", "C 2.56 -2.95 0.00", "C 1.29 -0.73 0.01", "C 2.56 -1.47 0.00", "C 2.56 1.48 0.00", "C 3.83 0.74 0.00", "C 1.28 3.69 0.00", "C 2.55 2.95 0.00", "C 3.83 -0.74 0.00", "C -3.83 0.74 0.00", "C -2.56 -2.95 0.00", "C -1.28 -3.69 0.00", "C -3.84 -0.74 0.00", "C -2.57 -1.48 0.01", "C -2.56 1.48 0.00", "C -1.28 0.75 0.01", "C -2.55 2.95 0.00", "C 0.00 -2.96 0.00", "C 1.28 -3.69 0.00", "C -1.29 -0.73 0.06", "C 0.01 -1.48 0.05"], "top_of_the_path": ["Cu -0.25 -0.44 -0.06", "C 0.04 1.69 0.25", "C 1.44 0.88 0.25", "C -1.27 3.78 0.11", "C 0.05 3.10 0.15", "C 2.53 -2.92 -0.05", "C 1.53 -0.54 0.24", "C 2.63 -1.40 0.08", "C 2.66 1.59 0.15", "C 3.91 0.79 0.11", "C 1.32 3.78 0.12", "C 2.61 3.04 0.12", "C 3.90 -0.69 0.09", "C -3.79 0.73 -0.05", "C -2.67 -3.12 -0.28", "C -1.37 -3.88 -0.28", "C -3.87 -0.78 -0.17", "C -2.75 -1.69 -0.49", "C -2.52 1.57 0.08", "C -1.23 1.05 0.24", "C -2.55 3.04 0.09", "C -0.09 -3.22 -0.49", "C 1.26 -3.74 -0.17", "C -1.52 -1.32 -1.00", "C -0.38 -1.98 -1.00"]}, "run_times": ["relaxation with r²SCAN+rVV10 in our DFT code (2 atoms): 4 s on 8 vCPUs (AMD EPYC).", "starting structures, relaxed by the learned potential PET-MAD-S 1.6 (72 atoms): 54 s on 4 vCPUs (AMD EPYC).", "r²SCAN+rVV10 relaxations in our DFT code, with searches for lower electronic states, 6 runs (72 to 73 atoms): 68 to 307 s each on 16 vCPUs (AMD EPYC).", "a search for resting places and paths, by the learned potential PET-MAD-S 1.6 (73 atoms): 497 s on 8 vCPUs (AMD EPYC).", "r²SCAN+rVV10 climbing elastic band in our DFT code, with a search for lower electronic states at its top, 2 runs (73 atoms): 1,151 to 1,198 s each on 16 vCPUs (AMD EPYC).", "single points in our DFT code, with searches for lower electronic states, by r²SCAN+rVV10, rev-vdW-DF2, RPBE, 5 runs (1 to 73 atoms): 31 to 870 s each on 16 vCPUs (AMD EPYC, Intel Xeon, Intel Xeon Platinum 8488C).", "HSE06+rVV10 single point in our DFT code, started from r²SCAN+rVV10's, with searches for lower electronic states, 4 runs (1 to 73 atoms): 22 to 36 s each on one H200.", "single points in our DFT code, with searches for lower electronic states, by r²SCAN+rVV10 (72 atoms): 177 s on 16 vCPUs (AMD EPYC).", "r²SCAN+rVV10 relaxation of the solid metal in our DFT code (1 atoms): 8 s on 8 vCPUs (AMD EPYC)."]}